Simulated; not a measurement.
{"formula": "Cs3Cd2PuCl9", "space_group": "P-3m1", "property": "magnetic ground state among collinear orders", "method": {"name": "r²SCAN+U (U = 1 eV on Pu)", "program": "dft", "known_error": "Our tests don't give its error for the magnetic order of a compound of Np or Pu, and it can choose the wrong order, or give one to a crystal that really has none."}, "notes": ["The moments are spins alone, and a site's is that within a sphere whose radius is about 0.4 of its atom's shortest bond.", "The values with spin–orbit coupling rest on a further run, with no atom moved and the spins started along c. All the others leave it out. A small change in an actinide's spin doesn't show that the coupling matters little.", "In our tests, r²SCAN+U put plutonium's dihalides, Pu₂Cl₅ and Pu₂Br₅ 40 to 110 meV per atom below mixtures of the metal and the trihalide. That is doubtful, since a study of the phase diagram of Pu and PuCl₃ found no lower chloride (Los Alamos report LADC-5728).", "The moments on plutonium are the spins alone, without the orbital moment, which opposes the spin and is usually as large or larger. The real moments on plutonium, and their order, may be quite different, and in many such metals they vanish. With five 5f electrons plutonium's real moment is about 1 μB at most, and with six it is zero, so a larger spin here doesn't mean a larger real moment."], "caution": "Some of these results are doubtful; see the notes after them.", "values": {"magnetic_order": "antiferromagnetic", "kind_of_order_is_decided_in_this_method": true, "net_moment_μB_per_formula_unit": 0.0, "site_moments_μB": {"Pu": [5.18, -5.18]}, "with_spin_orbit": {"sizes_of_spin_moments_μB": {"Pu": 4.96}}, "without_it_on_the_same_k_points": {"sizes_of_spin_moments_μB": {"Pu": 5.16}}, "list_of_orders": [{"order": "the ground state's order (spins opposed in none of the Pu–Pu pairs at 7.65 Å and all at 9.37 Å)", "energy_meV_per_magnetic_atom": -8.4}, {"order": "spins opposed in all of the Pu–Pu pairs at 7.65 Å and all at 9.37 Å", "energy_meV_per_magnetic_atom": -6.7}, {"order": "spins opposed in half of the Pu–Pu pairs at 7.65 Å and all at 9.37 Å", "energy_meV_per_magnetic_atom": -5.3}, {"order": "spins opposed in half of the Pu–Pu pairs at 7.65 Å and none at 9.37 Å", "energy_meV_per_magnetic_atom": -4.1}, {"order": "parallel spins", "energy_meV_per_magnetic_atom": 0}]}, "structure": {"cell": {"a": 7.647, "c": 9.36}, "sites": [["Cs", "1a", 0, 0, 0], ["Cs", "2d", "1/3", "2/3", 0.3227], ["Cd", "2d", "1/3", "2/3", 0.8449], ["Pu", "1b", 0, 0, 0.5], ["Cl", "3e", 0.5, 0, 0], ["Cl", "6i", 0.1721, 0.8279, 0.6704]], "relaxed_in": "r²SCAN+U (U = 1 eV on Pu)", "starting_structure": "a calculated one from the Alexandria database"}, "ground_state": {"method": "r²SCAN+U", "program": "dft", "energy_above_hull_meV_per_atom": 56}, "notes_on_the_results": {"notes": ["By their coarse meshes of k-points, the list's energies can be several meV off.", "Spins are parallel out to 7.65 Å, and opposed in all of the Pu–Pu pairs at 9.36 Å and in all at 12.09 Å. The spins form alternating (001) layers, 9.4 Å apart. With its spins parallel, the net moment is 5.68 μB per formula unit, which counts the spin outside the spheres too.", "This is the lowest state found from six collinear starts. The list's distances and energies, per Pu, are from rougher runs with fewer k-points, on the structure relaxed from parallel spins. With the two compared states relaxed and with the full k-points, this state lies 7.2 meV per Pu below parallel spins. The list leaves out further states, from −3.7 up.", "An order of the f orbitals shifts atoms by up to 0.04 Å, which is averaged out in the structure that is given.", "The electrons with a U may settle in several states, and this is the lowest that a search found in this cell. The orbitals with a U have less symmetry than the starting structure, and the atoms were free to follow. A run that starts from free atoms' orbitals, with high parallel spins, ends instead in another metallic state. That lies 6 meV per atom above the lowest state that a search of the orbitals finds, with both on a starting guess that a learned potential had relaxed and DFT hadn't.", "The crystal comes out as a metal with its U, which suits insulators: a U favours moments, and an order of charges or orbitals that would open a gap can be missed."]}}